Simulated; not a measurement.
{"formula": "LaCrO4", "space_group": "I4_1/amd", "property": "refractive index and optical absorption", "method": {"name": "r²SCAN+U by independent particles, moved to HSE06's gap, without excitons, local fields, phonons or spin–orbit coupling", "program": "dft", "known_error": "We have no test on magnets, and in our tests on 54 other crystals with direct gaps over 1.2 eV, it missed the refractive index measured below the gap by 3% on average."}, "notes": ["HSE06 can hold up moments and open a false gap in a compound that is really a metal, as many with one d electron or a mixed valence are.", "The onsets share the error of HSE06's gap. In our tests on 44 magnetic insulators of 3d metals, HSE06 missed the measured gap, mostly an edge of absorption, by 0.7 eV on average, and was usually too wide.", "Coordinates of k are in the reciprocal axes of the conventional cell.", "The remaining notes are on the crystal's structure and ground state.", "r²SCAN+U can choose the wrong magnetic order, or give one to a crystal that really has none."], "caution": "Some of these results are doubtful; see the notes after them.", "structure": {"origin_choice": 2, "cell": {"a": 7.437, "c": 6.504}, "sites": [["La", "4a", 0, 0.75, 0.125], ["Cr", "4b", 0, 0.25, 0.375], ["O", "16h", 0, 0.0756, 0.2065]], "relaxed_in": "r²SCAN+U (U = 1 eV on Cr)", "starting_structure": "a guess, made by putting other elements into another crystal's structure, and relaxing or resizing it with learned potentials"}, "values": {"refractive_index_at_long_wavelengths": 2.02, "electronic_permittivity": 4.09, "refractive_index_at_589_nm": 2.1, "refractive_index_at_589_nm_by_polarisation": {"across c": 2.05, "along c": 2.18}, "birefringence_at_long_wavelengths": 0.142, "birefringence_at_589_nm": 0.129, "abbe_number": null, "onset_of_direct_absorption_at_1_per_μm_eV": 2.36, "onset_above_band_gap_eV": 0.12, "onset_of_direct_absorption_at_10_per_μm_eV": 4.14, "direct_absorption_at_589_nm_per_μm": 0, "efficiency_of_an_ideal_solar_cell_0.5_μm_thick_by_direct_absorption_percent": 7.9}, "ground_state": {"method": "r²SCAN+U", "program": "dft", "energy_above_hull_meV_per_atom": 2, "magnetic_order": "antiferromagnetic"}, "notes_on_the_results": {"notes": ["Every transition is moved up by 1.74 eV, which makes the least direct gap 2.24 eV, as in HSE06. That is also its band gap.", "The transition across r²SCAN+U's least direct gap, at the zone-boundary point k = (1, 0, 0), is forbidden or nearly so: its Kane energy 2|p|²/m is under 0.01 eV. No transition at that point up to 3.0 eV higher has a mean Kane energy of 1 eV.", "Some polarisation reaches 1 per μm at 2.31 eV, and at 2.52 eV all of them do, a spread of 0.21 eV. By axis, it is first reached at 2.31 eV across c and 2.52 eV along c.", "Up to 9 eV, the mean ε₂, smoothed, has 5 peaks, of which the lowest in energy and the most prominent are 0.28 at 2.5 eV, 2.0 at 4.9 eV, 5.3 at 7.4 eV and 6.0 at 8.1 eV.", "The mean index rises by 0.0270 from 656 to 486 nm, for an Abbe number of 40.6, which doesn't count, since the crystal absorbs at or near those wavelengths.", "Sunlight (AM1.5G) offers 9.9 mA/cm² above the band gap of 2.24 eV, of which a film 500 nm thick on a mirror, with no reflection at its front, absorbs 4.5. With only the radiative loss of a perfect absorber with that gap, a film's efficiency would be 7.9%. That is as uncertain as the absorption near the edge.", "The shift exceeds the gap that it corrects, so the strength of the absorption near the edge is uncertain. Where that absorption is strong, the index is uncertain too, even at long wavelengths. In a magnet one shift for all transitions is crude, and those within an ion's own shell, which colour many such crystals, are missing. r²SCAN+U misplaces the f levels of La, so the transitions from or to them are unreliable.", "The remaining notes are on the crystal's structure and ground state.", "In our tests on oxides of tetravalent or pentavalent Cr, so narrow a gap in r²SCAN with a U was typically a quarter of HSE06's. So it may be several times too narrow, though the only one that we could set against measurement was too wide."]}, "run_times": {"this_property": ["HSE06 single point with band energies (12 atoms, 45 k-points, bands at 4 k-points, spin-polarised): 38 s on 16 vCPUs (AMD EPYC).", "r²SCAN+U single point with independent-particle optics, 2 runs (12 atoms, 6×6×6 k-mesh, spin-polarised): 66 s (1 k-point for the optics, 51 empty bands) and 12 min (73 empty bands) on 4 vCPUs (AMD EPYC).", "Together these used 62 vCPU-minutes."]}}